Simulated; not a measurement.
{"formula": "In7AlAs8", "space_group": "F-43m", "property": "doping limits", "method": {"name": "r²SCAN+rVV10 supercells of the charged native defects, at one k-point, corrected for their size, and set against HSE06's band edges", "program": "VASP 6.6.1, with our DFT code for the band edges and the permittivity, and pydefect 0.10.1 for the correction", "known_error": "Where two crystals' limits differed by 0.75 eV or more, the one with the lower value had reached the higher measured carrier density in 26 of 26 p-type pairs, mostly against three oxides, and 36 of 47 n-type ones, and in wide gaps the limits can be too hopeful by 0.7 eV or more."}, "notes": ["A limit is the Fermi level at which the first of these native defects costs nothing, and says nothing of whether a dopant dissolves or is shallow."], "caution": "The crystal's structure or ground state is in some doubt; see the notes after the results.", "structure": {"cell": {"a": 12.055}, "sites": [["In", "4a", 0, 0, 0], ["In", "24g", 0.0007, 0.25, 0.25], ["Al", "4b", 0.5, 0.5, 0.5], ["As", "16e", 0.3804, 0.3804, 0.3804], ["As", "16e", 0.875, 0.875, 0.875]], "relaxed_in": "r²SCAN+rVV10", "starting_structure": "an ordered model of a disordered alloy, made by putting other elements into a structure from the Materials Project or the Crystallography Open Database and relaxing it with the learned potential PET-OMat"}, "values": {"host_band_gap_eV": 0.69, "p_type_limit_above_valence_band_eV": -0.44, "n_type_limit_below_conduction_band_eV": -0.96, "growth_for_these_limits": "the best for each doping"}, "ground_state": {"method": "r²SCAN+rVV10", "program": "our DFT code", "energy_above_hull_meV_per_atom": 8, "magnetic_order": "none"}, "notes_on_the_results": {"notes": ["The limits are from vacancies of In, Al and As; interstitial In, Al and As; the antisites As on Al, As on In, Al on As, In on As and In on Al. Net charges are in brackets, with any spin. With its electrons paired, each is taken at its usual charges, or, if it has none, at growing charges of both signs, up to one that is too great for it, and beyond 4 only as far as its ions' full charges lead. Unpaired electrons are tried where one of those states has a level for them. A listed state needn't be the defect's stable one anywhere in the gap, and at a high charge may include carriers that the host traps beside it. The supercell has 64 atoms, and its images lie 12.1 Å apart. There, at one mean-value k-point, away from Γ, VASP relaxed 56 defect structures with PBEsol, and then, with r²SCAN+rVV10, each defect's best at each charge that it held. A relaxation stops, often at its first step in the second functional, once it is predicted to gain under 4 meV more in the first or 8 meV in the second, and that gain is counted. One that runs out of steps may have up to 50 meV left. The size correction (after Kumagai and Oba) uses a static permittivity of 13.7, from our DFT code's perturbation theory with r²SCAN. That functional gives this crystal a direct gap of only 0.43 eV, so the permittivity is a rough one, from a coarse k-mesh that avoids the points of high symmetry.", "Aligned by the mean electrostatic potential, HSE06's valence-band top lies 0.15 eV below r²SCAN+rVV10's, and its conduction-band bottom 0.14 eV above r²SCAN+rVV10's, whose gap is 0.40 eV with the supercell's settings. The chemical potentials are bounded by the crystal's competing phases, calculated in our DFT code with r²SCAN+rVV10 at 0 K. Any lower form of its own formula is ignored. These energies put the crystal 8 meV per atom above its competing phases of other formulas, which is within the functional's error, so it is taken as level with them, which narrows the chemical potentials' range or fixes them.", "p-type limit: −0.44 eV, counted from the valence-band top into the gap, and so inside the band. Only with the Fermi level there would interstitial Al (3+) and As on In (2+) cost nothing. This is with chemical potentials, counted from the elements at 0 K, of −0.45 eV for In, −0.94 eV for Al and −0.27 eV for As, in equilibrium with solid InAs from the Materials Project and solid InAlAs₂ from Alexandria.", "In that growth, with the Fermi level at the valence-band top, the formation energies, in the order in which the donors would pin it, are 1.33 eV for interstitial Al (3+), 0.89 eV for As on In (2+), 1.68 eV for interstitial In (3+), 1.23 eV for As on Al (2+), 2.06 eV for the As vacancy (3+), 2.43 eV for interstitial As (3+), 1.82 eV for interstitial Al (2+, spin 1/2), 2.21 eV for the As vacancy (2+, spin 1/2), 2.24 eV for interstitial In (2+, spin 1/2), 1.19 eV for As on In (+, spin 1/2), 2.45 eV for interstitial As (2+, spin 1/2), 1.30 eV for As on Al (+, spin 1/2), 1.70 eV for the As vacancy (+), 2.24 eV for interstitial In (+) and 2.53 eV for interstitial As (+). Where a defect costs more at a greater charge, by these energies it never takes that charge with the Fermi level in the gap. Interstitial Al (3+) has 4 As at 2.52 to 2.54 Å.", "n-type limit: −0.96 eV, counted from the conduction-band bottom into the gap, and so inside the band. Only with the Fermi level there would the Al vacancy (3−) cost nothing. This is with chemical potentials, counted from the elements at 0 K, of 0.00 eV for In, −0.50 eV for Al and −0.72 eV for As, in equilibrium with elemental In, solid InAs from the Materials Project and solid InAlAs₂ from Alexandria. The limit depends on how stable solid InAlAs₂ really is, for which only a predicted structure was used.", "In that growth, with the Fermi level at the conduction-band bottom, the formation energies, in the order in which the acceptors would pin it, are 2.87 eV for the Al vacancy (3−), 3.03 eV for the In vacancy (3−), 3.19 eV for the As vacancy (3−), 2.17 eV for In on As (2−), 2.51 eV for the As vacancy (2−, spin 1/2), 2.67 eV for Al on As (2−), 1.81 eV for In on As (−, spin 1/2), 1.97 eV for the As vacancy (−), 6.24 eV for interstitial As (3−), 2.48 eV for Al on As (−, spin 1/2), 5.39 eV for interstitial As (2−, spin 1/2) and 3.43 eV for interstitial As (−). Where a defect costs more at a greater charge, by these energies it never takes that charge with the Fermi level in the gap. Around the Al vacancy (3−), its 4 nearest As (at first 2.50 Å away) move about 0.2 Å inwards.", "In on Al (2−) and In on Al (−) are left out, since each doesn't hold that charge here, and gives electrons to the conduction band or to distant atoms. Whether a defect holds a charge was tested only in PBEsol or r²SCAN, so a state that is left out might be held with the Fermi level between r²SCAN's band edge and HSE06's. The n-type limit lies beyond r²SCAN's own band edge, so such a state could pin the Fermi level sooner. A hole or an electron in a wide orbital that is made of a band's own states is taken to move with that band's edge from r²SCAN to HSE06. The formation energies above include that change, which is 0.15 eV for the As vacancy (2+, spin 1/2) and 0.15 eV for interstitial In (2+, spin 1/2). Far inside a band, a charge state that wasn't calculated can form first. So may one that the defect doesn't hold at the band's edge. Such a limit can therefore be too hopeful, by up to about 1 eV.", "The remaining notes are on the crystal's structure and ground state.", "In r²SCAN+rVV10, a gap as narrow as this crystal's is often half the real one, or less."]}, "run_times": {"this_property": ["Our DFT code, r²SCAN single point, 2 runs (16 atoms): 6 s (3×3×3 k-mesh) and 12 s (5×5×5 k-mesh) on 4 vCPUs (AMD EPYC).", "Our DFT code, r²SCAN single point with band energies (16 atoms, 4×4×4 k-mesh, bands at 32 k-points): 15 s on 16 vCPUs (AMD EPYC).", "Our DFT code, r²SCAN single point with band energies, 2 runs (16 atoms, 4×4×4 k-mesh): 10 s (bands at 2 k-points) and 15 s (bands at 4 k-points) on 4 vCPUs (AMD EPYC).", "Our DFT code, HSE06 single point (16 atoms, 4×4×4 k-mesh): 91 s on 16 vCPUs (AMD EPYC).", "Our DFT code, r²SCAN DFPT permittivity and Born charges with their ground state (16 atoms, 3×3×3 k-mesh): 1.9 min on 16 vCPUs (AMD EPYC).", "Our DFT code, r²SCAN DFPT Γ-point phonons with their ground state (16 atoms, 3×3×3 k-mesh): 11 min on 16 vCPUs (AMD EPYC).", "pydefect, finite-size charge corrections, 83 runs: 2 to 4 s each on 4 vCPUs, summing to 3.7 min.", "Its runs, timed or not, include those on the perfect crystal, and any on an element, but not those behind its hull of competing phases."]}}